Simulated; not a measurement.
{"formula": "LaPtAlO6", "space_group": "P312", "property": "lattice thermal conductivity", "of": {"temperature_K": 300}, "method": {"name": "the phonons' Boltzmann equation with three-phonon, four-phonon and isotope scattering but none by electrons or spins, and wave-like tunnelling between branches, on forces from r²SCAN", "program": "The DFT code, phono3py 4.13 and FourPhonon 1.3, with our own scripts for the force constants", "known_error": "In our test of r²SCAN near 300 K on 44 crystals that are bonded in three dimensions, it lay typically 13% above single crystals' measured values and 50% above polycrystals', and one in ten was off by a factor of 2. None of those was a metal or a magnet, or held hydrogen."}, "notes": ["The crystal is taken as perfectly ordered, and any mixing of its elements on one kind of site, as in a solid solution, would usually lower the conductivity, and greatly if their masses differ widely.", "The conductivity is a mean over directions, for the perfect lattice as it is at 0 K, whether or not that survives to this temperature.", "The force constants were fitted to the forces in 78 randomly displaced supercells, without the long-range forces of Born charges, for which the crystal's gap in r²SCAN is too narrow.", "The forces are those of the antiferromagnetic state that was calculated, at 0 K. Heat that the spins carry is left out, and so is their scattering of phonons. That scattering would lower the lattice's part, above all where the spins are disordered. In our test at 300 K, MnF₂, MnO and MnTe, and NiO and Fe₂O₃ with a U, came out at 0.7 to 1.4 times their measured conductivities, but Cr₂O₃ at 3.4 times.", "The strongest bonds set the cubic forces' share, which says little of a loosely held atom.", "The carriers' medians are weighted by the heat that each mode carries, and that of the free path needn't be the product of the other two. These medians follow whichever modes still carry the heat, so more scattering can raise them.", "Branches are counted from the lowest at each wavevector.", "The phonons' mesh has 1,089 wavevectors, and a listed mode's share of the heat is that of all its equivalent wavevectors together. The modes nearest Γ also stand for the longer waves that the mesh misses, so their shares, and those of the lowest frequencies, depend on the mesh.", "Tunnelling between branches is in the conductivity, and is left out of the shares of the heat and of the medians.", "As calculated, the crystal has no gap, or one of under 0.1 eV. Heat that electrons carry, which is most of a good metal's, is left out, and so is their scattering of phonons.", "The heat capacity and the diffusivity too are the vibrations' alone.", "Wavevectors q are in the reciprocal axes of the conventional cell.", "The values leave out spin–orbit coupling.", "The remaining notes are on the crystal's structure and ground state.", "The magnetic orders were compared without spin–orbit coupling, which is strong on Pt, and can change which is lowest.", "r²SCAN can choose the wrong magnetic order, or give one to a crystal that really has none."], "caution": "Some of these results are doubtful; see the notes after them.", "structure": {"cell": {"a": 5.067, "c": 5.246}, "sites": [["La", "1a", 0, 0, 0], ["Pt", "1d", "1/3", "2/3", 0.5], ["Al", "1f", "2/3", "1/3", 0.5], ["O", "6l", 0.3714, 0.0076, 0.2996]], "relaxed_in": "r²SCAN", "starting_structure": "a calculated one from the Alexandria database"}, "values": {"conductivity_W_per_m_K": 3.9, "conductivity_by_axis_W_per_m_K": {"a": 4.0, "b": 4.0, "c": 3.7}, "isotopically_pure_conductivity_W_per_m_K": 3.9, "conductivity_in_100_nm_grains_W_per_m_K": 3.1, "conductivity_by_axis_within_one_100_nm_grain_W_per_m_K": {"a": 3.2, "b": 3.2, "c": 2.9}, "frequency_below_which_heat_is_carried_in_100_nm_grains_cm-1": {"50%": 67, "90%": 201}, "percent_of_heat_by_the_lowest_three_branches_in_100_nm_grains": 73, "lattice_thermal_diffusivity_mm2_per_s": 1.6, "isochoric_heat_capacity_MJ_per_m3_K": 2.41, "heat_carriers": {"median_free_path_nm": 16, "median_speed_km_per_s": 2.5, "median_lifetime_ps": 6.6, "percent_of_heat_capacity_that_carries_half_the_heat": 1.9}, "frequency_below_which_heat_is_carried_cm-1": {"50%": 61, "90%": 173}, "percent_of_heat_by_frequency_cm-1": {"0 to 50": 34, "50 to 100": 45, "100 to 150": 8, "150 to 200": 4, "200 to 250": 3, "250 to 300": 2, "over 300": 3}, "percent_of_heat_by_branch": {"1": 25, "2": 29, "3": 24, "4": 4, "5": 2, "6": 6, "7 to 27": 10}, "modes_that_carry_the_most_heat": [{"branch": 3, "at": "q = (1/11, 0, 0)", "equivalent_wavevectors": 6, "frequency_cm-1": 42, "speed_km_per_s": 5.7, "lifetime_ps": 24, "percent_of_heat": 6.8}, {"branch": 3, "at": "q = (1/11, 0, 1/9)", "equivalent_wavevectors": 12, "frequency_cm-1": 54, "speed_km_per_s": 5.2, "lifetime_ps": 9.3, "percent_of_heat": 4.1}, {"branch": 2, "at": "q = (1/11, 0, 1/9)", "equivalent_wavevectors": 12, "frequency_cm-1": 30, "speed_km_per_s": 3.2, "lifetime_ps": 22, "percent_of_heat": 3.7}, {"branch": 1, "at": "q = (1/11, 0, 1/9)", "equivalent_wavevectors": 12, "frequency_cm-1": 25, "speed_km_per_s": 3.2, "lifetime_ps": 18, "percent_of_heat": 3.0}, {"branch": 3, "at": "q = (0, 0, 1/9)", "equivalent_wavevectors": 2, "frequency_cm-1": 37, "speed_km_per_s": 5.0, "lifetime_ps": 28, "percent_of_heat": 2.4}, {"branch": 2, "at": "q = (1/11, 0, 0)", "equivalent_wavevectors": 6, "frequency_cm-1": 25, "speed_km_per_s": 3.5, "lifetime_ps": 18, "percent_of_heat": 2.0}, {"branch": 2, "at": "q = (1/11, 1/11, 0)", "equivalent_wavevectors": 6, "frequency_cm-1": 36, "speed_km_per_s": 3.1, "lifetime_ps": 22, "percent_of_heat": 1.5}, {"branch": 3, "at": "q = (1/11, 0, 2/9)", "equivalent_wavevectors": 12, "frequency_cm-1": 77, "speed_km_per_s": 3.9, "lifetime_ps": 7.2, "percent_of_heat": 1.5}], "heat_capacity_weighted_anharmonic_linewidth_percent_of_frequency": 1.7, "cubic_forces_at_classical_thermal_displacements_percent_of_harmonic": 15, "four_phonon_percent_of_heat_carrying_phonons_scattering": 5, "tunnelling_percent_of_conductivity": 4}, "ground_state": {"method": "r²SCAN", "program": "dft", "energy_above_hull_meV_per_atom": 130, "magnetic_order": "antiferromagnetic"}, "notes_on_the_results": {"notes": ["The conductivity would be 5% higher without four-phonon scattering, and unchanged in the relaxation-time approximation.", "Our own correction for the longest sound waves, which phono3py's mesh samples poorly, gives 10% of the conductivity.", "The grains' walls are taken to scatter every phonon. The conductivity in grains includes 0.16 W/(m K) of tunnelling, which was calculated again with the walls' scattering added to the modes' widths. The values by axis within one grain include tunnelling.", "Tunnelling isn't calculated again for the mean values without four-phonon scattering and with one isotope of each element, but is held at 0.15 W/(m K).", "By the fitted force constants, the lowest optical mode at Γ is 107 cm⁻¹, moving the atoms mostly perpendicular to c, with 68% of its kinetic energy on La, 17% on Pt and 13% on O; and the lowest mode of the waves that double the cell, at L, is 26 cm⁻¹, moving the atoms mostly perpendicular to c, with 51% of its kinetic energy on La, 26% on Pt and 20% on O. Under 40 cm⁻¹ the fit can be off by tens of cm⁻¹, and can hide a weak instability. A mode can be low because its atoms are heavy, so these shares needn't show which atom is held most loosely.", "A separate calculation of its harmonic spectrum, by frozen waves, found no imaginary mode at its own wavevectors.", "The remaining notes are on the crystal's structure and ground state.", "Without a U, the gap in r²SCAN of a compound with moments on an open d shell can be several times too narrow.", "By the formula's charges, its Pt has four 5d electrons, and in an octahedron spin–orbit coupling usually leaves such an ion with no moment (J = 0). So the real crystal may well have no moments on Pt, and no order of them. In our tests K₂OsBr₆ and Ba₂YIrO₆ kept their moments even with the coupling, though both are really non-magnetic (Warzanowski et al., doi:10.1103/PhysRevB.108.125120, 2023; and Hammerath et al., arXiv:1707.06027, 2017)."]}, "run_times": {"this_property": ["Drawing of randomly displaced supercells: 2 s on 4 vCPUs (Intel Xeon).", "r²SCAN single point, 82 runs (spin-polarised): from 21 s (54 atoms, 3×3×3 k-mesh) to 6.3 min (90 atoms, 36 k-points) on 16 vCPUs, summing to 2.1 h.", "phono3py and FourPhonon, phonon Boltzmann transport with three-phonon scattering and randomly sampled four-phonon processes, after a fit of force constants to given forces (9 atoms, 1,089 three-phonon q-points): 4.2 min on 16 vCPUs (AMD EPYC).", "Together these used 35 vCPU-hours."]}}